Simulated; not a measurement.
{"formula": "Ag2AuBi", "space_group": "P4/mmm", "property": "electric field gradients and quadrupole couplings", "method": {"name": "r²SCAN", "program": "dft", "known_error": "These runs use's own PAW data, which differ from the ground state's."}, "notes": ["Spin–orbit coupling is left out, which can move the gradients at and beside Au and Bi. In our tests it moved some heavy elements' by next to nothing, and Bi's in Bi₂Se₃ by over half."], "caution": "Some of these results are doubtful; see the notes after them.", "structure": {"cell": {"a": 4.315, "c": 4.387}, "sites": [["Ag", "2e", 0, 0.5, 0.5], ["Au", "1a", 0, 0, 0], ["Bi", "1c", 0.5, 0.5, 0]], "relaxed_in": "r²SCAN", "starting_structure": "a calculated one from the Alexandria database"}, "values": {"sites": {"Ag": {"Vzz_1e21_V_per_m2": -1.98, "asymmetry": 0.76}, "Au": {"Vzz_1e21_V_per_m2": -2.75, "asymmetry": 0.0, "isotope": "197Au", "quadrupole_coupling_size_MHz": 36.4, "highest_NQR_line_MHz": 18.2}, "Bi": {"Vzz_1e21_V_per_m2": -16.1, "asymmetry": 0.0, "Vzz_axis": "along c", "isotope": "209Bi", "quadrupole_coupling_size_MHz": 165, "highest_NQR_line_MHz": 27.4}}}, "ground_state": {"method": "r²SCAN", "program": "dft", "energy_above_hull_meV_per_atom": 125, "magnetic_order": "none"}, "notes_on_the_results": {"notes": ["The gradients are for atoms at rest. Vzz is the tensor's principal value of largest size. A coupling is the size of eQVzz/h, for the isotope's tabulated quadrupole moment Q (Stone, IAEA, INDC(NDS)-0833, 2021, and for Bi arXiv:2503.19488).", "By Löwdin's projections in the DFT code, Bi's p orbital along the axis of Vzz holds 1.26 electrons, and the two across it 1.18 each on average. These counts move charge from anions to cations, so they compare only between sites with like neighbours, and to about 0.03 electron. In our tests an imbalance of under 0.2 electron followed the gradient poorly.", "The gradient at Au is less sure than the known error says. Those of linear gold(I) were 11 to 38% too small, and those of square-planar gold(III) up to 1.9 mm/s off, most of all where the measured one is near zero.", "At Ag and Au, a coarser mesh of k-points may change the gradient by up to a quarter, or by 0.04 × 10²¹ V/m² where it is small."]}, "run_times": {"this_property": ["r²SCAN single point with electric field gradients (4 atoms, 12,274 k-points): 1.9 min on 4 vCPUs (Intel Xeon).", "r²SCAN single point with electric field gradients on a coarser k-mesh as a check (4 atoms, 4,704 k-points): 30 s on 4 vCPUs (Intel Xeon).", "r²SCAN single point (4 atoms, 2,592 k-points): 43 s on 4 vCPUs (Intel Xeon).", "Together these used 12 vCPU-minutes."]}}